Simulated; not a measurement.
{"formula": "Cs3Rb2IrO6", "space_group": "C2/m", "property": "band gap", "method": {"name": "HSE06, without phonons or spin–orbit coupling", "program": "dft", "known_error": "In our one test on a magnet of a 4d or 5d metal HSE06's gap was about 2 eV wider than the measured one, and in 44 magnetic insulators of 3d metals it missed by 0.7 eV on average."}, "notes": ["The least direct gap is taken within one spin.", "HSE06 with spin–orbit coupling isn't set up here for magnets.", "Spin–orbit coupling, which is left out, may change this gap.", "An atomic sphere holds only a third to three quarters of a 4d or 5d ion's spin.", "Coordinates of k are in the reciprocal axes of the conventional cell.", "The remaining notes are on the crystal's structure and ground state.", "Without a U, r²SCAN can turn an insulating oxide or halide with moments into a metal.", "The magnetic orders were compared without spin–orbit coupling, which is strong on Ir, and can change which is lowest.", "r²SCAN can give a metal moments that are too large, or that the real one lacks, and can choose the wrong order."], "caution": "Some of these results are doubtful; see the notes after them.", "structure": {"cell": {"a": 6.746, "b": 11.601, "c": 6.708, "beta": 110.13}, "sites": [["Cs", "2a", 0, 0, 0], ["Cs", "4g", 0, 0.3317, 0], ["Rb", "4h", 0, 0.167, 0.5], ["Ir", "2d", 0, 0.5, 0.5], ["O", "4i", 0.3269, 0, 0.681], ["O", "8j", 0.1772, 0.3834, 0.6744]], "relaxed_in": "r²SCAN", "starting_structure": "a calculated one from the Alexandria database"}, "values": {"band_gap_eV": 0.98, "gap_type": "indirect, but nearly direct", "valence_top_at": "Γ", "conduction_bottom_at": "zone-boundary point k = (0, 1, 0)", "least_direct_gap_eV": 1.0, "least_direct_gap_at": "Γ", "band_gap_with_spin_orbit_eV": null, "sizes_of_the_largest_moments_within_atomic_spheres_μB": {"Ir": 0.8, "O": 0.23}}, "ground_state": {"method": "r²SCAN", "program": "dft", "energy_above_hull_meV_per_atom": 9, "band_gap_eV": 0.0, "band_gap_with_spin_orbit_eV": 0.0, "magnetic_order": "ferromagnetic", "kind_of_order_is_decided_in_this_method": false}, "notes_on_the_results": {"notes": ["Both edges belong to the majority spin.", "HSE06 can hold up moments and open a false gap in a compound of a 4d or 5d metal that is really a metal, as many ruthenates and molybdates are.", "The structure was relaxed as a metal's, since r²SCAN leaves it no gap.", "The remaining notes are on the crystal's structure and ground state.", "The magnetic order is undecided, since the lowest states are too close to rank with confidence."]}, "run_times": {"this_property": ["HSE06 single point with band energies, 3 runs (12 atoms, 4×4×4 k-mesh, spin-polarised): from 77 s (bands at 5 k-points) to 1.9 min (bands at 10 k-points) on 16 vCPUs (Intel Xeon), summing to 4.6 min.", "PBEsol+U single point, 4 runs (12 atoms, 18 k-points, spin-polarised): 13 to 32 s each on 4 vCPUs (Intel Xeon), summing to 79 s.", "PBEsol+U search for the lowest filling of the orbitals (12 atoms, 18 k-points, spin-polarised, light settings): 5.5 min on 4 vCPUs (Intel Xeon).", "Together these used 1.7 vCPU-hours."]}}